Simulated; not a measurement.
{"formula": "K2GaNpCl6", "space_group": "R3", "property": "relaxed structure and formation energy", "method": {"name": "r²SCAN+U (U = 1 eV on Np)", "program": "dft", "known_error": "On 18 oxides and halides of Np and Pu in our tests, each left out of the fit of its elements' energies, it missed measured formation enthalpies by 0.04 eV per atom on average, but, partly against estimated enthalpies, it put some halides 0.05 to 0.27 too low."}, "notes": ["A learned potential took the relaxation's first steps, and DFT finished it. No distortion of lower symmetry was looked for, except any that an order of spins or orbitals brings, so the crystal may be unstable against one.", "The values with spin–orbit coupling rest on a further run, with no atom moved and the spins started along c. All the others leave it out.", "The hull is built from a list of measured and predicted phases of these elements, in the same method. Most of those were relaxed by a learned potential and then loosely by DFT, which in a few left the potential's cell as it was.", "The energies of the metals with a U, and of O₂, F₂ and Cl₂, each have a shift that is fitted to measured formation enthalpies.", "In our tests on halides, partly against estimated enthalpies, the method favoured trivalent Np too much, by up to 0.25 eV per atom, which bears on the energy above the hull.", "A label such as K1 counts that element's sites, in the structure's order.", "The formation energy is relative to bcc K, α-Ga, Np's fitted energy and Cl₂'s fitted energy.", "Our list of phases has no other structure of this formula, so none was compared.", "The moments on neptunium are the spins alone, without the orbital moment, which opposes the spin and is usually as large or larger. The real moments on neptunium, and their order, may be quite different, or they may vanish.", "Neptunium has no stable isotope, so this crystal is radioactive.", "The formation energy isn't corrected for spin–orbit coupling.", "In our tests on NpO₂ and PuO₂, the gap in r²SCAN+U was 0.9 to 1.4 eV too narrow (against the measured gaps in McCleskey et al., J. Appl. Phys. 113, 013515, 2013).", "r²SCAN+U can choose the wrong magnetic order, or give one to a crystal that really has none."], "caution": "Some of these results are doubtful; see the notes after them.", "structure": {"cell": {"a": 7.636, "c": 19.636}, "sites": [["K", "3a", 0, 0, 0], ["K", "3a", 0, 0, 0.4925], ["Ga", "3a", 0, 0, 0.2121], ["Np", "3a", 0, 0, 0.7045], ["Cl", "9b", 0.0027, 0.3935, 0.4446], ["Cl", "9b", 0.0695, 0.6986, 0.2816]], "relaxed_in": "r²SCAN+U (U = 1 eV on Np)", "before_relaxation": {"source": "a calculated one from the Alexandria database", "space_group": "R3", "cell": {"a": 7.662, "c": 19.943}, "sites": [["K", "3a", 0, 0, 0], ["K", "3a", 0, 0, 0.4933], ["Ga", "3a", 0, 0, 0.2121], ["Np", "3a", 0, 0, 0.7041], ["Cl", "9b", 0.0075, 0.398, 0.444], ["Cl", "9b", 0.0734, 0.7044, 0.2838]]}}, "values": {"formation_energy_eV_per_atom": -1.996, "energy_above_hull_meV_per_atom": 104, "band_gap_eV": 2.74, "gap_is_direct": false, "least_direct_gap_eV": 2.76, "density_g_per_cm3": 3.0, "volume_Å3_per_atom": 33.06, "magnetic_order": "ferromagnetic", "kind_of_order_is_decided_in_this_method": false, "net_moment_μB_per_formula_unit": 4.0, "band_gap_with_spin_orbit_eV": 2.71, "dimensions_of_bonding": 3, "is_polar": true, "nearest_neighbours_Å": {"Np–Cl": 2.74, "Ga–Cl": 2.94, "K–Cl": 3.11}, "neighbours": {"K1": "6 Cl (3 at 3.11 and 3 at 3.22 Å) [KCl₆ octahedron, angles 75 to 110°]", "K2": "6 Cl (3 at 3.14 and 3 at 3.22 Å) [KCl₆ octahedron, angles 70 to 111°]", "Ga": "6 Cl (3 at 2.94 and 3 at 3.09 Å) [GaCl₆ octahedron, angles 83 to 100°]", "Np": "6 Cl (3 at 2.74 and 3 at 2.78 Å) [NpCl₆ octahedron, angles 84 to 95°]", "Cl1": "1 Np at 2.74 Å, 1 Ga at 3.09 Å and 2 K at 3.14 and 3.22 Å", "Cl2": "1 Np at 2.78 Å, 1 Ga at 2.94 Å and 2 K at 3.11 and 3.22 Å"}, "lowest_mixture_of_other_formulas": [{"formula": "K2NpCl5", "space_group": "Pnma", "share_of_atoms": 0.667, "formation_energy_eV_per_atom": -2.386, "structure_is_by_analogy": true}, {"formula": "KGaCl4", "space_group": "P2_1/c", "share_of_atoms": 0.2, "formation_energy_eV_per_atom": -1.722, "structure_is_from": "the Materials Project"}, {"formula": "NpCl3", "space_group": "P6_3/m", "share_of_atoms": 0.067, "formation_energy_eV_per_atom": -2.461, "structure_is_from": "the Materials Project"}, {"formula": "Ga", "share_of_atoms": 0.067}], "energy_above_that_mixture_meV_per_atom": 104}, "notes_on_the_results": {"notes": ["Through its 6 Cl, Ga shares corners with 6 Np. Through its 6 Cl, Np shares corners with 6 Ga. That count leaves out K.", "The magnetic order is undecided, since the lowest states are too close to rank with confidence. The spins lie 7.6 Å or more apart and hardly couple, so they would be paramagnetic at all but the lowest temperatures.", "The gap depends on the order: in r²SCAN+U and on the same k-points, another state, with opposed spins and no net moment, has a gap that is 0.07 eV wider.", "Occupations of the f shells' natural orbitals, out of 1 for each spin, with U = 1 eV on Np: Np, majority 1.00 × 3, 0.99, 0.04 × 2, 0.01 and minority 0.04 × 2, 0.03, 0.01 × 3, 0.00. These 5f orbitals are found without spin–orbit coupling, which would mix them, so the real states are combinations of them.", "The electrons with a U may settle in several states, and this is the lowest that a search found in this cell.", "The band gap is indirect, from the zone-boundary point k = (0, 0, 1.5) to the zone-boundary point k = (0, 0.5, 1). Both edges of the gap belong to the majority spin. The least direct gap within one spin lies at the zone-boundary point k = (0, 0, 1.5). Here k is in the reciprocal axes of the conventional cell."]}, "run_times": {"relaxation_and_ground_state": ["The learned potential PET-OMat, first guess at the structure, which DFT may not use (10 atoms): 6 s on 4 vCPUs (AMD EPYC).", "r²SCAN+U single point, 7 runs (spin-polarised): from 15 s (10 atoms, 16 k-points, light settings) to 54 s (10 atoms, 3×3×3 k-mesh) on 4 vCPUs (Intel Xeon), summing to 3.7 min.", "r²SCAN+U single point, 2 runs (20 atoms, 16 k-points, spin-polarised, light settings): 32 to 37 s each on 16 vCPUs (Intel Xeon).", "r²SCAN+U search for the lowest filling of the orbitals, 2 runs (10 atoms, 2×2×2 k-mesh, spin-polarised, light settings): 26 to 37 s each on 4 vCPUs (Intel Xeon).", "r²SCAN+U relaxation, 4 runs (spin-polarised): from 71 s (10 atoms, 5×5×5 k-mesh, 2 steps) to 95 s (20 atoms, 64 k-points, 2 steps) on 16 vCPUs (Intel Xeon), summing to 5.2 min.", "r²SCAN+U single point with band energies, 2 runs (10 atoms, 128 k-points, spin-polarised): 20 s (bands at 25 k-points) and 38 s (bands at 50 k-points) on 16 vCPUs (Intel Xeon).", "r²SCAN+U single point with band energies (10 atoms, 25 k-points, bands at 10 k-points, spin-polarised): 42 s on 4 vCPUs (Intel Xeon).", "r²SCAN+U+SOC single point with band energies (10 atoms, 25 k-points, bands at 10 k-points): 46 s on 16 vCPUs (Intel Xeon).", "Together these used 2.5 vCPU-hours."]}}